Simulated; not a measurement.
{"formula": "Ag2MgScF7", "space_group": "Imm2", "property": "piezoelectric response", "method": {"name": "r²SCAN, from the Berry phases and stresses of strained cells, the Born charges and the vibrations at Γ, at 0 K", "program": "dft", "known_error": "In our tests of r²SCAN on three crystals like wurtzite, d₃₃ was 2 to 20% from the measured one, and a soft crystal's coefficients, or those whose electrons' and atoms' parts largely cancel, can be much further off."}, "notes": ["The coefficients are the independent ones of one domain, in Voigt's notation, with x along a and y in the plane of a and b. e is for a held strain, and d for a free crystal.", "The remaining notes are on the crystal's structure and ground state.", "r²SCAN puts Cu's and Ag's filled d levels too high, so such a compound's gap is typically 1 to 2 eV too narrow, and can close."], "caution": "Some of these results are doubtful; see the notes after them.", "values": {"largest_longitudinal_e_C_per_m2": null, "largest_longitudinal_d_pC_per_N": null, "largest_shear_d_pC_per_N": null, "size_of_hydrostatic_d_pC_per_N": null, "largest_longitudinal_g_mV_m_per_N": null, "largest_thickness_coupling_k2_percent": null, "largest_shear_thickness_coupling_k2_percent": null, "largest_clamped_film_e31f_C_per_m2": null, "largest_harvesting_figure_GPa": null, "e_C_per_m2": null, "d_pC_per_N": null}, "structure": {"cell": {"a": 7.408, "b": 10.487, "c": 7.779}, "sites": [["Ag", "4c", 0.2431, 0, 0], ["Ag", "4d", 0, 0.2632, 0.2132], ["Mg", "4c", 0.2483, 0, 0.4644], ["Sc", "4d", 0, 0.2482, 0.7166], ["F", "2a", 0, 0, 0.3841], ["F", "2b", 0, 0.5, 0.0402], ["F", "4d", 0, 0.1535, 0.9452], ["F", "4d", 0, 0.349, 0.4921], ["F", "8e", 0.1983, 0.1325, 0.6393], ["F", "8e", 0.1995, 0.3674, 0.7884]], "relaxed_in": "r²SCAN", "starting_structure": "a calculated one from the Materials Cloud three-dimensional crystals database, as copied in the data set Massive Atomic Diversity"}, "ground_state": {"method": "r²SCAN", "program": "dft", "energy_above_hull_meV_per_atom": 8, "magnetic_order": "none"}, "notes_on_the_results": {"notes": ["The numbers that follow are only as calculated, and are too unsure to count as results. A small error in the forces would change the coefficients e by more than a quarter, mostly through the vibration at 19 cm⁻¹. That vibration's kinetic energy is 83% Ag and 12% F.", "Piezoelectric stress coefficients, with x along a and y in the plane of a and b: e₁₅ = −0.10, e₂₄ = −0.60, e₃₁ = −0.06, e₃₂ = 0.29 and e₃₃ = 0.69 C/m². Strain coefficients, for a free crystal, as calculated but too unsure to count: d₁₅ = −3.9, d₂₄ = −22.8, d₃₁ = −4.8, d₃₂ = −0.2 and d₃₃ = 11.4 pC/N.", "Elastic constants, with the atoms free and no field: C₁₁ = 134, C₁₂ = 64.5, C₁₃ = 51.7, C₂₂ = 104, C₂₃ = 53.9, C₃₃ = 83.4, C₄₄ = 26.1, C₅₅ = 25.5 and C₆₆ = 25.5 GPa.", "The longitudinal e is largest in size along c, at +0.69 C/m². Of that, −0.06 comes from the electrons with the atoms held, and +0.75 from the atoms' shifts, to which the vibration at 46 cm⁻¹ (79% Ag and 15% F, by kinetic energy) gives +0.40.", "A plate's most nearly longitudinal thickness vibration has a coupling k² of up to 5.1%, with the plate's normal along c. Along it, the stiffness against stretching is 83 GPa. A shear thickness vibration's k² is too unsure to count as a result, since a small error in the forces would change it by more than a quarter.", "A clamped film's transverse coefficient e₃₁,f is too unsure to count as a result, since a small error in the forces would change it by more than a quarter.", "The strain coefficients d are too unsure to count one by one, since together they would change by more than a quarter with C₁₁, C₂₂, … C₆₆ each 1 GPa stiffer and the vibrations stiffer by their likely error. Most of that change comes from the vibrations, the lowest of which is at 19 cm⁻¹. So stiffened, the largest shear coefficient would be 13.9 pC/N. The largest longitudinal d is less sensitive, and is 11.4 pC/N in size, with the field along c. A plate's largest voltage coefficient g is less sensitive, and is 98.6 mV m/N in size, with the field along c. The hydrostatic coefficient, which is the polarisation that an equal pressure on all sides gives, is less sensitive, and is 6.4 pC/N in size. For a field along the polar axis, in whichever sense gives the larger result, the least of the three principal strain coefficients is −4.8 pC/N.", "Those oversensitive figures came out as follows: the shear k² 5.7%, e₃₁,f 0.88 C/m², e₃₁,f²/ε 4.3 GPa and the largest shear coefficient 22.8 pC/N.", "The lowest vibration at Γ, at 19 cm⁻¹, is too near zero to tell whether the crystal would distort."]}, "run_times": {"this_property": ["r²SCAN DFPT Γ-point phonons, permittivity and Born charges with their ground state (22 atoms, 48 k-points, further k-points of its own for the field's response): 93 s on 16 vCPUs (AMD EPYC).", "r²SCAN single point with Berry-phase polarisation, 7 runs (22 atoms, 4×4×4 k-mesh): 86 s to 1.9 min each on 4 vCPUs (AMD EPYC), summing to 12 min.", "Together these used 74 vCPU-minutes."]}}